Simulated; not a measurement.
{"formula": "Cs3MoSe3", "space_group": "C2/m", "property": "electric field gradients and quadrupole couplings", "method": {"name": "r²SCAN+rVV10", "program": "dft", "known_error": "In our tests on 74 crystals, 83 quadrupole couplings of various elements lay typically 10% from the measured ones, and within 25% four times in five, though small ones can be far off."}, "notes": ["The gradients are for atoms at rest. Vzz is the tensor's principal value of largest size. A coupling is the size of eQVzz/h, for the isotope's tabulated quadrupole moment Q (Stone, IAEA, INDC(NDS)-0833, 2021). A site's number counts its element's sites in the structure's order."], "caution": "The crystal's structure or ground state is in some doubt; see the notes after the results.", "values": {"sites": {"Cs1": {"Vzz_1e21_V_per_m2": -13.4, "asymmetry": 0.79, "Vzz_axis": "at 29° to its shortest bond (to Se)", "isotope": "133Cs", "quadrupole_coupling_size_MHz": 1.11, "highest_NQR_line_MHz": 0.221}, "Cs2": {"Vzz_1e21_V_per_m2": -5.65, "asymmetry": 0.62, "Vzz_axis": "towards a neighbouring Se", "isotope": "133Cs", "quadrupole_coupling_size_MHz": 0.468, "highest_NQR_line_MHz": 0.096}, "Cs3": {"Vzz_1e21_V_per_m2": -9.22, "asymmetry": 0.64, "Vzz_axis": "towards a neighbouring Se", "isotope": "133Cs", "quadrupole_coupling_size_MHz": 0.764, "highest_NQR_line_MHz": 0.157}, "Mo": {"Vzz_1e21_V_per_m2": -3.12, "asymmetry": 0.33, "isotope": "95Mo", "quadrupole_coupling_size_MHz": 1.66, "highest_NQR_line_MHz": 0.487}, "Se1": {"Vzz_1e21_V_per_m2": -13.5, "asymmetry": 0.47}, "Se2": {"Vzz_1e21_V_per_m2": -15.0, "asymmetry": 0.28}}}, "structure": {"cell": {"a": 9.761, "b": 14.016, "c": 8.814, "beta": 117.09}, "sites": [["Cs", "4e", 0.25, 0.25, 0], ["Cs", "4h", 0, 0.1646, 0.5], ["Cs", "4i", 0.2719, 0, 0.3205], ["Mo", "4i", 0.4015, 0, 0.8663], ["Se", "4i", 0.156, 0, 0.8772], ["Se", "8j", 0.0854, 0.3578, 0.2856]], "relaxed_in": "r²SCAN+rVV10", "starting_structure": "a guess, made by putting other elements into another crystal's structure, and relaxing or resizing it with learned potentials"}, "ground_state": {"method": "r²SCAN+rVV10", "program": "dft", "energy_above_hull_meV_per_atom": 18, "magnetic_order": "none"}, "notes_on_the_results": {"notes": ["The remaining notes are on the crystal's structure and ground state.", "At its size, the gap in r²SCAN+rVV10 is typically 20 to 40% too narrow, by our tests, and can be under half the real one."]}, "run_times": {"this_property": ["r²SCAN+rVV10 single point with electric field gradients (14 atoms, 84 k-points): 18 s on 16 vCPUs (Intel Xeon)."]}}